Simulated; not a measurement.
{"formula": "Mg5Pt4In", "space_group": "P4/mmm", "property": "optical response and colour of a metal", "method": {"name": "r²SCAN", "program": "dft", "known_error": "In our tests on 21 metals, its reflectance near 633 nm missed the measured one by 4 percentage points in the median, but by 19 to 28 in copper, TiN and AuAl₂, and in an earlier test by 38 in VN."}, "notes": ["The spectrum is that of independent particles, without local fields or spin–orbit coupling. The free electrons' damping isn't calculated, but taken as 0.1 eV. The transitions between bands are smeared by 0.1 eV, and their lifetimes, which would smooth peaks and dips, are left out.", "A reflectance is a flat surface's at normal incidence, and the colour is that of its mirror reflection in daylight. They and ε are means over polarisations. The film is free-standing and has that mean ε, and the sunlight is AM1.5G. The sphere is far smaller than the wavelength, and a value for a range is a mean over photon energy.", "The lowest plasmon is taken as the first energy at which ε₁ rises through zero with an ε₂ under 2, or under 5 if that zero is sharp. The strongest peak of energy loss can lie far higher. Over 8 eV ε₁ often grazes zero, so the plasmon can be many eV wide, and another zero could have counted. Its energy hasn't been tested against measurement."], "caution": "The crystal's structure or ground state is in some doubt; see the notes after the results.", "structure": {"cell": {"a": 3.023, "c": 18.341}, "sites": [["Mg", "1a", 0, 0, 0], ["Mg", "2g", 0, 0, 0.1849], ["Mg", "2g", 0, 0, 0.3695], ["Pt", "2h", 0.5, 0.5, 0.0927], ["Pt", "2h", 0.5, 0.5, 0.2795], ["In", "1d", 0.5, 0.5, 0.5]], "relaxed_in": "r²SCAN", "starting_structure": "a calculated one from the Alexandria database"}, "values": {"unscreened_plasma_energy_of_free_electrons_eV": 6.41, "least_unscreened_plasma_energy_over_polarisations_eV": 6.17, "polarisation_of_plasmon_and_onset": "none, as they are those of the mean ε", "lowest_plasmon_eV": 14.51, "interband_onset_eV": null, "reflectance_percent": {"450 nm": 64, "550 nm": 71, "633 nm": 73, "650 nm": 74}, "permittivity_at_633_nm": {"ε1": -16, "ε2": 18}, "interband_ε2": {"0.5 eV": 84, "0.75 eV": 62, "1 eV": 41, "1.25 eV": 31, "1.5 eV": 25, "2 eV": 17, "3 eV": 9.2, "5 eV": 4.5}, "plasmonic_quality_−ε1/ε2_at_633_nm": 0.91, "colour_CIELAB": {"L*": 87, "a*": 0, "b*": 5, "C*": 5}, "sunlight_absorbed_by_an_opaque_piece_percent": 26, "daylight_through_a_10_nm_film_percent": 25, "width_of_hyperbolic_range_eV": 0.0, "absorption_of_a_small_sphere_in_water_um2_per_um3": {"400 to 700 nm": 16, "700 to 1350 nm": 3.2}, "mean_interband_ε2_from_800_to_2500_nm": 47}, "ground_state": {"method": "r²SCAN", "program": "dft", "energy_above_hull_meV_per_atom": 37, "magnetic_order": "none"}, "notes_on_the_results": {"notes": ["The free electrons' plasma energy is 6.41 eV (6.5 across c and 6.2 along c). The mean ε₁ first rises through zero at 8.02 eV, but with an ε₂ of 2.2 that is too damped to count as a plasmon. With such a loss a zero counts only if its width is under a fifth of its energy, and this one's width is more than that energy. The lowest zero that is sharp, or has little loss, is the plasmon at 14.51 eV.", "The mean ε₂ of the transitions between bands is already over 1 at 0.3 eV, the lowest energy that is looked at, so no onset is given. A clear window, in which it stays under 1 just above the plasmon, is looked for only where the plasmon lies under 5 eV.", "At 633 nm, depending on the polarisation, it reflects 70% across c and 79% along c, a contrast of 8 points by the unrounded values.", "The absorption of a small sphere of it in water has no strong, clear peak between 0.5 and 5 eV, but rises to 111 μm² per μm³ by 5 eV. The sphere's plasmon needs ε₁ near −3.5 and a small ε₂.", "From 7.13 eV to 7.27 eV, ε₁ is negative for one polarisation and positive for another. But to count as hyperbolic it has to be larger in size than ε₂ in both, and no such range is 0.05 eV wide. Within that stretch it comes nearest at 7.20 eV, where ε is −0.74 + 2.3i across c and 0.15 + 2.6i along c.", "The remaining notes are on the crystal's structure and ground state.", "The crystal's relaxation moved far from the starting structure."]}, "run_times": {"this_property": ["r²SCAN single point with independent-particle optics (10 atoms, 392 k-points, 140 bands, k·p interpolation between the k-points): 1.8 min on 4 vCPUs (AMD EPYC)."]}}